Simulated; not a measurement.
{"property": "core-level binding energies and their shifts (XPS)", "surface": "amorphous SiO₂ with 4.1 OH per nm²", "species": "What this step leaves on the surface.", "step": "Later ligand exchange, on amorphous SiO₂ with 4.1 OH per nm²: first Zr(NMe₂)₄ binds at O–H and loses NMe₂ as HNMe₂; then the grafted group loses NMe₂ as HNMe₂ to another O–H; and in this step the grafted group loses NMe₂ as HNMe₂ to another O–H", "equation": "O–H* + (O)₂Zr(NMe₂)₂* → (O)₃Zr(NMe₂)* + HNMe₂", "notation": "A star marks what is bound to the surface. The atoms before a grafted atom count the surface's hydrogens that its ligands have taken, and it may be bonded to more. NMe₂ is dimethylamido.", "molecules": ["Zr(NMe₂)₄, tetrakis(dimethylamido)zirconium (TDMAZ)", "HNMe₂, dimethylamine"], "series": ["Core levels after a step on several surfaces: first Zr(NMe₂)₄ binds at X–H and loses NMe₂ as HNMe₂; then the grafted group loses NMe₂ as HNMe₂ to another X–H; and in this step the grafted group loses NMe₂ as HNMe₂ to another X–H, changing the surface", "Core levels after a step on amorphous SiO₂ with 4.1 OH per nm²: first M(NMe₂)₄ binds at O–H and loses NMe₂ as HNMe₂; then the grafted group loses NMe₂ as HNMe₂ to another O–H; and in this step the grafted group loses NMe₂ as HNMe₂ to another O–H, changing the central atom M", "Core levels after a step on amorphous SiO₂ with 4.1 OH per nm²: first ZrL₄ binds at O–H and loses L as HL; then the grafted group loses L as HL to another O–H; and in this step the grafted group loses L as HL to another O–H, changing the ligand L", "Core levels after a step on amorphous SiO₂ with 4.1 OH per nm²: first a precursor of Zr binds at O–H and loses NMe₂ as HNMe₂; then the grafted group loses NMe₂ as HNMe₂ to another O–H; and in this step the grafted group loses NMe₂ as HNMe₂ to another O–H, changing the rest of the precursor", "Core levels after a step on amorphous SiO₂ with 4.1 OH per nm²: Zr(NMe₂)₄ loses one NMe₂ after another, the first as it arrives from the gas, changing the number of ligands already lost"], "slab": "The slab was cut from a glass that the learned potential PET-MAD-S 1.6 quenched from the melt, and that r²SCAN+rVV10 relaxed to zero stress. Its lower part is held, and the cut bonds there are capped with H or OH. That potential chose which silanols to condense, and annealed the top, and r²SCAN+rVV10 then chose among several forms. Here its cell has 60 O, 29 Si, 15 H, Zr, 2 C and N in all, on 1.45 nm², which makes 0.69 of the added species per nm². This is one patch of 1.5 nm² of one glass, whose sites differ from each other and from other patches'. It has strained small rings, and hollows about 5 Å deep. The clean face is metastable, as a rearranged form of a slab of 101 atoms lies about 1.6 eV lower in r²SCAN+rVV10.", "definition": "A binding energy is the energy that takes one electron out of that atom's core shell, with the other electrons relaxed and the nuclei held, as in the main line of an X-ray photoelectron spectrum (XPS). It counts from the clean face's vacuum level, with the substrate's own lines held where they are on the clean face, as spectra are aligned in practice. A measured spectrum counts from the sample's Fermi level, and so lies several eV lower, so it's the distances between the lines here, the substrate's included, that compare with one. A shift is this line less the other, so that a positive one is a higher binding energy. Its initial-state part is the change in the depth of the shell's Kohn–Sham level without a hole, and its final-state part is the rest, which is negative where the hole is better screened. Satellites, multiplets and vibrations are left out.", "method": "Plane-wave PAW DFT in VASP 6.6.1, in r²SCAN, HSE06 and PBEsol, all on that one structure, with a cutoff of 450 eV, real-space projectors, Gaussian smearing of 0.05 eV, the Γ point, and the Coulomb kernel cut off across the vacuum. The PAW files are O, Si_GW, H, Zr_sv, C and N_GW. Each energy is the difference of two self-consistent total energies, with and without the hole (ΔSCF). The hole is spherical and has no spin, and the rest of the core is frozen. The runs have no spin. The electron leaves the slab. Our own classical correction turns the thin slab, with a hole in every cell, into a thick solid with one hole. It treats the hole as a charge in a layered dielectric (after Komsa and Pasquarello, Phys. Rev. Lett. 110, 095505, 2013), whose permittivity is the slab's own answer to a field in r²SCAN. With a hole the bands' fillings are held, with few or no empty bands, so VASP's warnings of too few bands and of their order are expected. The energy is minimised until a step gains under 3 meV, or for at most 16 steps (twice, if those still gain over 30), in PBEsol from the ground state's orbitals, and then in each other functional from the last one's. That aims at the state which grows out of the ground state, though where the hole pulls an empty level down, electrons can drift into it. Charges are Bader's, from critic2, and count the hole's own. They're only a rough guide to a shift, since a hole makes its atom's basin swell, and the border between two atoms of one element moves easily. So a species' gain of Bader electrons overstates what the hole draws from the slab, most of all where its atom is bonded to the surface. A bond here is a distance within about 0.4 Å of the sum of two covalent radii.", "scale": "The calculation gives only differences, so each functional is made to match one measured line of each element, which no shift depends on: Zr 3d5/2 at 178.8 eV from the Fermi level in zirconium (as given by the X-Ray Data Booklet), with HSE06 made to match r²SCAN on ZrCl4 gas instead; N 1s at 405.52 eV in NH3 gas (as given by Jana and Herbert, 2023); C 1s at 290.84 eV in CH4 gas (as given by Wang and Chong, 2025); O 1s at 539.9 eV in H2O gas (as given by Ozaki et al., 2016); Si 2p3/2 at 107.1 eV in SiH4 gas (our estimate from the 107.3 eV that Ozaki et al., 2016 give for Si 2p, which we take for the doublet's centre). ", "known_errors": "Our lab check was on OH, water and small molecules on oxides, half of them on TiO₂. r²SCAN missed 14 measured shifts between two lines of one element in one sample by 0.30 eV on average, or 11% of their mean size (HSE06 by 0.31 eV and PBEsol by 0.29 eV), and by 1.1 at most, and had the right sign in 14 of the 14 of 0.2 eV or more. It missed 4 distances between lines of unlike elements by 0.34 eV on average, or 0.16% (HSE06 by 0.26 eV and PBEsol by 0.53 eV), and by 0.5 at most. That met our own marks. It had no case like this one, with such a species on this sort of substrate, so these values' errors may be larger. A transition metal's own line in a compound is less sure: r²SCAN missed 6 measured shifts of Ti, Cr, Fe and Co between gases by 0.45 eV on average, or 18% (HSE06 by 0.30 eV). The scale of Zr is set in a metallic crystal, and carries over to other materials less well. On such scales r²SCAN's binding energies of gases were off from measurements by -0.1 to +0.1 eV for Sn, -1.2 to -0.3 eV for Ti, -1.1 to -0.3 eV for Cr, +0.3 to +0.4 eV for Fe and +0.2 to +0.9 eV for Co (at most 0.3%), and no other element was tested. A distance between such a line and another element's has that error too, and shifts between like compounds should be surer. On the molecules by which we chose the PAW files, r²SCAN's shifts differed on average from those of all-electron PySCF, whose whole core relaxes, by 0.05 eV for Zr (2%; 4 molecules; 0.05 eV in the final-state part alone), 0.04 eV for N (1%; 8 molecules; 0.02 eV in the final-state part alone), 0.05 eV for C (1%; 10 molecules; 0.03 eV in the final-state part alone), 0.03 eV for O (2%; 8 molecules; 0.05 eV in the final-state part alone) and 0.18 eV for Si (7%; 6 molecules; 0.11 eV in the final-state part alone). In tests on a few insulators and semiconductors, a line moved by 0.03 eV on average and 0.16 at most with the holes twice as far apart, at the same coverage (21 holes, in PBEsol); by 0.03 eV on average and 0.10 at most with a thicker slab (9 holes, in PBEsol); by 0.01 eV on average and 0.08 at most with a finer k-mesh (15 holes, in PBEsol); by 0.03 eV on average and 0.13 at most with a cutoff of 600 eV and exact projectors (9 holes, in r²SCAN). Between our thin slabs of one compound, the distance of the substrate's own lines from each other varies by up to about 0.4 eV (0.7 in SrTiO₃). No shift of a surface species from a free molecule was checked against measurements, and such a one also has the error of the face's vacuum level. The lines are for this coverage, and include the field of the species in the other cells. In three PBEsol tests outside metals, a quarter of the coverage moved a line by 0.14 to 0.37 eV, or 14 to 27% of the species' change to the vacuum level. A line also depends on its structure: bonds 0.02 Å shorter moved one molecule's Hf 4f by 0.22 eV.", "substrate": {"about": "Its own lines are of a hole on one atom near the clean slab's middle, which is only 5 Å under its outermost atoms, moved by their initial-state shifts to the mean of that element's atoms there.", "binding_energy_eV": {"Si 2p3/2": {"r²SCAN": 108.86, "HSE06": 108.91, "PBEsol": 108.59}, "O 1s": {"r²SCAN": 538.2, "HSE06": 538.17, "PBEsol": 538.16}}, "standard_deviation_of_those_atoms'_levels_in_r²SCAN_eV": {"Si": 0.18, "O": 0.16}, "electronic_permittivity_in_the_slab's_middle_in_r²SCAN": 2.3, "change_of_the_vacuum_level_from_the_clean_face's_in_r²SCAN_eV": -0.52}, "lines": [{"line": "Zr 3d5/2", "atom": "Zr1", "which_is": "Zr in C2H6NZr, bonded to N, and to 4 O of the surface", "atoms_like_it_with_itself": 1, "bond_lengths_ang": {"N": [1.99], "surface O": [2.03, 2.05, 2.09, 2.36]}, "height_over_the_clean_face's_outermost_heavy_atom_ang": 0.1, "binding_energy_eV": {"r²SCAN": 187.74, "HSE06": 187.78, "PBEsol": 187.39}, "shifts": [{"from": "free Zr(NMe2)4's Zr bonded to 4 N", "eV": {"r²SCAN": 2.52, "HSE06": 2.56, "PBEsol": 2.46}, "initial-state_part_in_r²SCAN_eV": 2.65, "final-state_part_in_r²SCAN_eV": -0.13}], "in_r²SCAN": {"bader_charge_without_and_with_the_hole_e": [2.56, 2.57], "species'_gain_of_bader_electrons_with_the_hole": 0.57, "correction_for_the_hole's_images_already_included_eV": 2.44}}, {"line": "N 1s", "atom": "N2", "which_is": "N in C2H6NZr, bonded to 2 C and Zr", "atoms_like_it_with_itself": 1, "bond_lengths_ang": {"C": [1.45, 1.45], "Zr": [1.99]}, "height_over_the_clean_face's_outermost_heavy_atom_ang": 2.0, "binding_energy_eV": {"r²SCAN": 403.9, "HSE06": 403.94, "PBEsol": 404.06}, "shifts": [{"from": "free Zr(NMe2)4's N bonded to 2 C and Zr", "eV": {"r²SCAN": 1.06, "HSE06": 1.07, "PBEsol": 1.04}, "initial-state_part_in_r²SCAN_eV": 1.55, "final-state_part_in_r²SCAN_eV": -0.49}], "in_r²SCAN": {"bader_charge_without_and_with_the_hole_e": [-1.28, -1.2], "species'_gain_of_bader_electrons_with_the_hole": 0.25, "correction_for_the_hole's_images_already_included_eV": 2.54}}, {"line": "C 1s", "atom": "C3", "which_is": "C in C2H6NZr, bonded to 3 H and N", "atoms_like_it_with_itself": 2, "bond_lengths_ang": {"H": [1.09, 1.1, 1.1], "N": [1.45]}, "height_over_the_clean_face's_outermost_heavy_atom_ang": 2.8, "binding_energy_eV": {"r²SCAN": 291.47, "HSE06": 291.49, "PBEsol": 291.43}, "shifts": [{"from": "free Zr(NMe2)4's C bonded to 3 H and N (the mean of 8 such atoms, at 290.89 eV in r²SCAN, which lie from 290.81 to 290.98)", "eV": {"r²SCAN": 0.58, "HSE06": 0.57, "PBEsol": 0.56}, "initial-state_part_in_r²SCAN_eV": 0.97, "final-state_part_in_r²SCAN_eV": -0.39}], "in_r²SCAN": {"bader_charge_without_and_with_the_hole_e": [0.4, -0.72], "species'_gain_of_bader_electrons_with_the_hole": 0.15, "correction_for_the_hole's_images_already_included_eV": 2.63}}, {"line": "O 1s", "atom": "O4", "which_is": "surface O bonded to H and Si, and to Zr of the species", "atoms_like_it_with_itself": 1, "bond_lengths_ang": {"H": [0.97], "Si": [1.65], "species Zr": [2.36]}, "height_over_the_clean_face's_outermost_heavy_atom_ang": -0.6, "binding_energy_eV": {"r²SCAN": 539.21, "HSE06": 539.23, "PBEsol": 539.12}, "shifts": [{"from": "the substrate's own line", "eV": {"r²SCAN": 1.0, "HSE06": 1.06, "PBEsol": 0.96}, "initial-state_part_in_r²SCAN_eV": 0.77, "final-state_part_in_r²SCAN_eV": 0.23}], "in_r²SCAN": {"bader_charge_without_and_with_the_hole_e": [-1.49, -0.9], "correction_for_the_hole's_images_already_included_eV": 2.33}}, {"line": "O 1s", "atom": "O5", "which_is": "surface O bonded to Si, and to Zr of the species", "atoms_like_it_with_itself": 3, "bond_lengths_ang": {"Si": [1.59], "species Zr": [2.09]}, "height_over_the_clean_face's_outermost_heavy_atom_ang": -0.2, "binding_energy_eV": {"r²SCAN": 536.87, "HSE06": 536.89, "PBEsol": 536.96}, "shifts": [{"from": "the substrate's own line", "eV": {"r²SCAN": -1.33, "HSE06": -1.28, "PBEsol": -1.2}, "initial-state_part_in_r²SCAN_eV": -0.79, "final-state_part_in_r²SCAN_eV": -0.54}], "in_r²SCAN": {"bader_charge_without_and_with_the_hole_e": [-1.5, -0.85], "range_of_the_like_atoms'_initial-state_shifts_from_this_one_eV": [-0.04, 0.18], "correction_for_the_hole's_images_already_included_eV": 2.35}}], "agreement_of_the_functionals": {"shifts_whose_sign_they_agree_on": 5, "shifts_whose_sign_they_disagree_on": 0, "their_mean_span": "0.07 eV, or 6% of the shifts' mean size"}, "clean_face's_top_atoms'_binding_energies_in_r²SCAN_eV": ["O bonded to H and Si, 0.0 Å deep: 537.80", "O bonded to H and Si, 0.4 Å deep: 538.92", "O bonded to 2 Si, 2.8 Å deep: 538.15"], "structure": {"about": "In Å, with z along the outward normal. The atoms with lines are numbered, and the rest of the species and the slab's nearest atoms follow.", "cell_ang": [[12.048, 0.0, 0.0], [-0.184, 12.041, 0.0], [0.0, 0.0, 24.0]], "atoms": ["Zr1 0.00 0.00 0.00", "N2 0.12 0.16 1.98", "C3 0.64 1.26 2.77", "O4 -1.57 1.64 -0.64", "O5 -1.93 -0.77 -0.28", "C -0.38 -0.94 2.79", "H -1.20 -0.61 3.44", "H 0.42 -1.35 3.42", "H -0.76 -1.74 2.15", "H 1.03 2.05 2.11", "H -0.14 1.70 3.40", "H 1.46 0.92 3.42", "H -2.33 1.03 -0.61", "Si -2.45 -1.70 -1.46", "Si -1.65 3.03 -1.54", "O 1.19 1.52 -0.62", "O 0.74 -1.87 -0.40", "O -0.16 3.63 -1.47", "O -1.29 -2.83 -1.77", "O -2.75 3.98 -0.87", "O -2.81 -0.76 -2.77", "O -1.99 2.59 -3.08", "O -3.73 -2.66 -1.17", "Si 0.33 -2.66 -1.74", "Si 1.29 2.91 -1.42", "O 0.72 -1.58 -2.89", "H -2.87 4.92 -1.11"]}, "run_times": ["the ground state of a slab in VASP, in PBEsol and then r²SCAN and then HSE06, with its answer to a field (108 atoms): 904 s on 16 vCPUs (AMD EPYC).", "a core hole of a slab in VASP, in PBEsol and then r²SCAN and then HSE06, 5 runs (108 atoms): 466 to 799 s each on 16 vCPUs (AMD EPYC, Intel Xeon)."]}